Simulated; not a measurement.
{"step": "acac* + O* → CH3C(O)CHC(CH2)O* + OH*", "abbreviations": {"acac": "acetylacetonate, C5H7O2"}, "face": "Cu(111)", "about": "Part of a network of reactions for the thermal atomic layer deposition of Cu on itself. The slab was cut from the crystal at rev-vdW-DF2's lattice (a = 3.608 Å), and is 6.2 Å thick, with its lowest 50% of atoms held. In rev-vdW-DF2's tests of this slab with Cl, CO and an adatom, a finer k-mesh than the energies' moved an energy of adsorption by up to 0.02 eV (1.4%), a wider cell (where the site was the same) by 0.03 eV (2.2%), and more held layers by 0.04 eV (3.0%), where the percentages are of those energies' mean size.", "method": "Plane-wave PAW DFT in our DFT code. rev-vdW-DF2 made the structures and vibrations, from starts that learned potentials proposed, and r²SCAN+rVV10, optB88-vdW and RPBE are single points on those structures. optB88-vdW is close kin to rev-vdW-DF2, so their agreement shows little, and RPBE has no dispersion, so it binds large fragments too weakly. A star marks what is adsorbed. Each fragment is alone in its cell on a clean face, where a film that grows is crowded and rough. Energies are electronic, with no zero-point energy unless they say so. The slab is Cu64, with its lowest 32 atoms held, in a cell of 0.90 nm² by 25 Å, with a dipole correction. Its k-mesh is 2×2 shifted for structures and 4×4 shifted for energies, which are extrapolated from a Gaussian smearing of 0.2 eV. Each energy had a search for lower electronic states. rev-vdW-DF2's also tested for a magnet, and the other methods have spin only where it found one. Wavenumbers are with the slab held still, so by the reduced mass the stretch of a bond to one of its atoms is too low, by up to about half where that atom is much the lighter. Reactants and products are each at their lowest found, and apart, from runs that aren't among those timed here. Atoms count as bonded within 1.22 times the sum of their covalent radii plus 0.1 Å, and hollows of different stacking aren't told apart.", "search": "The learned potential PET-MAD began 18 scans and 40 guesses with the bonds half made, and refined the lowest, which it also tried at 24 other places. Another learned potential climbed from 32 copies of the lowest tops. DFT tried 3 of the lowest paths, and a lower one may exist. Moves between sites and conformers are taken to be faster than the step. One calculator jumped between all these structures, which is the likely cause of any warning on its trajectory's energy.", "known_errors": ["Against 15 barriers of small molecules on Ru, Rh, Ir and NiAl, derived from measurements (three are those of functionals that match molecular beams, one of them RPBE), the mean absolute error was 0.41 eV (46% of the mean size) in rev-vdW-DF2, 0.50 (55%) in r²SCAN+rVV10, 0.35 (39%) in optB88-vdW and 0.16 (18%) in RPBE. On average rev-vdW-DF2 put the 7 from the gas 0.56 eV (77%) too low, the 5 splittings on the surface 0.29 eV (31%) too low and the 3 recombinations 0.28 eV (22%) too high. In rev-vdW-DF2, 29 differences between them of over 0.2 eV (0.87 on average) were 58% off, and 86% had the right sign. So rev-vdW-DF2 missed our pass mark (0.2 eV and 25%, with differences under 50% off and 85% right in sign). RPBE met it. Trends between faces are barely tested. No measured case had a halogen, a precursor or a large ligand, or was on Mo or a silicide.", "A random 162 steps were searched again on PET-MAD alone, about three times as hard and from another seed. In rev-vdW-DF2 its top was over 0.1 eV lower (about 14% of a typical barrier) in 24, and that much higher in 11. Only 10 of the lower ones were converged saddles that lead to the products, and those were at most 0.5 eV lower.", "As a test of the program alone, VASP made r²SCAN+rVV10 single points on the same structures for 1099 steps of smaller fragments without spin. Its barriers differed from our DFT code's by a mean 0.004 eV (0.6% of their mean size), and by at most 0.03."], "outcome": "The top is a saddle that was converged on DFT's forces, with a negative curvature along its mode. DFT relaxations from its two sides gave the structures before and after it. Those could stop at 0.05 eV/Å, so either may be a shelf and no true minimum.", "top_above_the_reactants_eV": {"rev-vdW-DF2": 0.46, "r²SCAN+rVV10": 0.42, "optB88-vdW": 0.51, "RPBE": 0.72, "range": "0.30 eV, 57% of their mean size (0.09 eV without RPBE)"}, "reaction_energy_eV": {"rev-vdW-DF2": -0.13, "r²SCAN+rVV10": -0.33, "optB88-vdW": -0.01, "RPBE": 0.37, "range": "0.70 eV, 333% of their mean size (0.32 eV without RPBE)", "signs": "differ, but only by RPBE's"}, "rates": {"about": "By transition-state theory, at kT/h over the highest in free energy of the top and the two sides, with no tunnelling, diffusion or count of equivalent paths. Where two fragments meet, a constant is per site, and is to be multiplied by both coverages. The adsorbate's atoms vibrate harmonically on a rigid slab, with imaginary modes and those under 50 cm⁻¹ raised to that, which understates the entropy of what is loosely bound.", "°C": [200, 300, 400], "forward": {"rev-vdW-DF2_zero_point_change_to_the_top_eV": -0.14, "rev-vdW-DF2_prefactor_over_the_top_at_300_°C_per_s": "3.1e+11", "log10_rate_constant_per_s": {"rev-vdW-DF2": [8.0, 8.6, 9.1], "r²SCAN+rVV10": [8.5, 9.0, 9.4], "optB88-vdW": [7.5, 8.2, 8.7], "RPBE": [5.2, 6.3, 7.1], "range": [3.3, 2.7, 2.3], "range_without_RPBE": [1.0, 0.8, 0.7]}}, "backward": {"rev-vdW-DF2_zero_point_change_to_the_top_eV": -0.09, "rev-vdW-DF2_prefactor_over_the_top_at_300_°C_per_s": "4.2e+12", "log10_rate_constant_per_s": {"rev-vdW-DF2": [7.3, 8.2, 8.8], "r²SCAN+rVV10": [5.6, 6.8, 7.7], "optB88-vdW": [8.0, 8.8, 9.4], "RPBE": [9.8, 10.3, 10.6], "range": [4.2, 3.5, 2.9], "range_without_RPBE": [2.4, 2.0, 1.7]}}}, "in_rev-vdW-DF2": {"apart": {"acac*": "O to 2 Cu (×2)", "O*": "O to 3 Cu", "CH3C(O)CHC(CH2)O*": "C to 1 Cu (×3); O to 2 Cu; O to 1 Cu", "OH*": "O to 3 Cu"}, "along_the_path": {"before": {"eV_against_the_top_on_the_structures_mesh": -0.63, "parting_C1–H2_Å": 1.1, "forming_H2–O15_Å": 2.37, "bonded": "O to 2 Cu (×2); O to 3 Cu"}, "top": {"eV_against_the_top_on_the_structures_mesh": 0.0, "parting_C1–H2_Å": 1.44, "forming_H2–O15_Å": 1.2, "bonded": "O to 2 Cu; O to 3 Cu (×2)"}, "after": {"eV_against_the_top_on_the_structures_mesh": -0.13, "parting_C1–H2_Å": 2.03, "forming_H2–O15_Å": 1.0, "bonded": "O to 2 Cu; O to 3 Cu (×2)"}}, "at_the_top": {"bonds_to_the_slab_Å": {"O6–Cu(s)": [2.04, 2.08], "O14–Cu(s)": [2.05, 2.12, 2.13], "O15–Cu(s)": [1.96, 1.97, 1.97]}, "own_bonds_Å": {"C1–C5": 1.41, "C5–O6": 1.32, "C5–C7": 1.45, "C7–C9": 1.37, "C9–C10": 1.5, "C9–O14": 1.33, "H2–O15": 1.2}, "bader_charge_e": -1.7, "bader_charges_e": {"C1": -0.17, "C5": 0.67, "O6": -1.14, "C7": -0.03, "C9": 0.6, "C10": 0.02, "O14": -1.16, "O15": -1.05}, "work_function_eV": {"clean": 5.02, "with_it": 4.33}, "d_band_centre_of_the_bonded_atoms_when_clean_eV": -2.44, "largest_move_of_a_slab_atom_Å": 0.13, "wavenumbers_cm-1": "1132i 39 76 105 133 160 173 197 215 236 283 301 349 388 431 509 546 561 630 660 680 774 892 923 943 1002 1009 1014 1147 1185 1241 1274 1345 1353 1373 1414 1419 1467 1561 2925 2972 3008 3043 3097 3108", "structure_Å": "C1 0.00 0.00 3.29; H2 -0.87 0.56 2.30; H3 0.89 0.59 3.04; H4 -0.43 0.18 4.28; C5 -0.06 -1.31 2.78; O6 0.59 -1.60 1.67; C7 -0.91 -2.31 3.39; H8 -1.14 -2.16 4.45; C9 -1.50 -3.39 2.78; C10 -2.31 -4.40 3.53; H11 -1.87 -5.40 3.38; H12 -2.36 -4.19 4.60; H13 -3.33 -4.44 3.11; O14 -1.44 -3.60 1.46; O15 -1.35 0.91 1.26; Cu(s) 1.25 -0.54 0.06; Cu(s) -0.03 -2.79 0.07; Cu(s) -2.72 -2.75 0.01; Cu(s) -1.38 -5.07 0.04; Cu(s) -0.04 1.70 0.04; Cu(s) -1.43 -0.58 -0.02; Cu(s) -2.73 1.69 0.10"}}, "notes_on_the_results": {"doubts": ["The minimum just before the top, with the reactants side by side, lies 0.11 eV below them apart, so the barrier from there is that much higher."]}, "run_times": ["a search for a fragment's poses with the learned potential PET-MAD (78 atoms): 1,085 s on 16 vCPUs (Intel Xeon).", "a search for a step's saddles with the learned potential PET-MAD (79 atoms): 2,601 s on 16 vCPUs (Intel Xeon).", "rev-vdW-DF2 search for a saddle and its ends in our DFT code, with the learned potential PET-MAD choosing the steps (79 atoms): 1,203 s on 16 vCPUs (Intel Xeon).", "rev-vdW-DF2 relaxation of a slab in our DFT code (64 atoms): 33 s on 16 vCPUs (AMD EPYC).", "rev-vdW-DF2 single point on a slab in our DFT code, with a search for lower electronic states, 3 runs (64 to 79 atoms): 22 to 346 s each on 16 vCPUs (AMD EPYC).", "r²SCAN+rVV10 single point on a slab in our DFT code, with a search for lower electronic states, 2 runs (64 to 79 atoms): 210 to 269 s each on 16 vCPUs (AMD EPYC).", "optB88-vdW single point on a slab in our DFT code, with a search for lower electronic states, 2 runs (64 to 79 atoms): 73 to 108 s each on 16 vCPUs (Intel Xeon).", "RPBE single point on a slab in our DFT code, with a search for lower electronic states, 2 runs (64 to 79 atoms): 50 to 152 s each on 16 vCPUs (AMD EPYC, Intel Xeon).", "searches for saddles and their ends with a learned potential, and not DFT (79 atoms): 19 s on one shared H100.", "rev-vdW-DF2 force constants of an adsorbate by finite differences in our DFT code, 3 runs (79 atoms): 367 to 1,718 s each on 16 vCPUs (AMD EPYC, Intel Xeon)."]}